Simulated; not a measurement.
{"formula": "Cd3ZnTe4", "space_group": "I-42m", "property": "phonon spectrum", "method": {"name": "harmonic phonons by finite displacements in r²SCAN+rVV10", "program": "The DFT code for the forces and phonopy 4.13 for the interpolation, with our own scripts for the force constants and sums", "known_error": "In our tests of r²SCAN on insulators without moments, the highest optical frequency at Γ, without any longitudinal shift, was typically 1.3% from the measured one (91 crystals) and the entropy at 298 K 1.2% (62), with nine in ten within about 6 and 4%, but one soft polar mode was 30% too low."}, "notes": ["The force constants are from frozen waves at 4 distinct wavevectors, on a superlattice that is at least 12 Å across.", "The LO–TO splitting is from Born charges and ε∞ found by perturbation theory with r²SCAN.", "The optical frequencies at Γ are without the shift of the longitudinal modes.", "The sums over the modes are given whether or not the crystal survives to each temperature, and leave out anharmonicity and thermal expansion.", "An instability between the calculated wavevectors could be missed, as could a weak one to a uniform strain.", "The Debye temperature is that of a Debye spectrum with the same mean frequency, and can lie far from the usual one, which rests on the sound waves.", "The dispersion's lines are in the reciprocal axes of the conventional cell, and run from Γ up to the wave that doubles the primitive cell. A point with * is interpolated, which is least sure for the lowest branches, and can make a real mode imaginary. At ζ = 0 the longitudinal modes have their shift for that direction.", "Wavevectors q are in the reciprocal axes of the conventional cell.", "The values leave out spin–orbit coupling.", "The remaining notes are on the crystal's structure and ground state.", "The gap in r²SCAN+rVV10 is typically 20 to 30% too narrow, by our tests.", "With spin–orbit coupling a gap in r²SCAN+rVV10 is usually too narrow, so it needn't be nearer the real one than the gap without."], "values": {"has_imaginary_modes": false, "highest_frequency_cm-1": 187, "optical_frequencies_at_gamma_cm-1": [36, 36, 46, 50, 56, 56, 124, 125, 127, 127, 135, 138, 144, 146, 146, 149, 149, 162, 170, 170, 175], "highest_longitudinal_frequency_at_gamma_cm-1": 187, "frequencies_at_zone_boundary_cm-1": {"q = (1/2, 1/2, 0)": [29, 29, 31, 31, 34, 38, 52, 53, 96, 99, 114, 118, 143, 143, 145, 145, 145, 147, 150, 151, 161, 170, 172, 177], "q = (0, 0, 1)": [32, 32, 34, 34, 34, 41, 42, 42, 77, 82, 133, 134, 137, 137, 146, 146, 146, 148, 148, 154, 164, 171, 171, 184], "q = (1/2, 0, 1/2)": [34, 35, 40, 41, 43, 48, 56, 56, 82, 86, 111, 114, 134, 138, 143, 148, 151, 151, 152, 158, 159, 170, 176, 178]}, "dispersion_cm-1": {"(ζ, 0, 0)": {"ζ = 0": [0, 0, 0, 36, 36, 46, 50, 56, 56, 124, 125, 127, 129, 135, 138, 144, 146, 149, 149, 157, 162, 170, 175, 184], "ζ = 1/4*": [21, 25, 38, 39, 42, 43, 50, 54, 55, 112, 114, 129, 132, 136, 141, 142, 147, 151, 151, 159, 161, 170, 174, 182], "ζ = 1/2*": [33, 37, 38, 39, 44, 51, 54, 56, 77, 96, 101, 125, 127, 139, 145, 149, 149, 152, 152, 158, 159, 170, 176, 178], "ζ = 3/4*": [34, 36, 36, 40, 40, 45, 47, 48, 81, 87, 111, 129, 133, 143, 146, 148, 150, 150, 153, 153, 159, 171, 174, 179], "ζ = 1": [32, 32, 34, 34, 34, 41, 42, 42, 77, 82, 133, 134, 137, 137, 146, 146, 146, 148, 148, 154, 164, 171, 171, 184]}, "(ζ, ζ, 0)": {"ζ = 0": [0, 0, 0, 36, 36, 46, 50, 56, 56, 124, 125, 127, 129, 135, 138, 144, 146, 149, 149, 157, 162, 170, 175, 184], "ζ = 1/8*": [13, 19, 30, 37, 41, 44, 49, 54, 56, 116, 118, 131, 133, 136, 137, 143, 146, 149, 151, 159, 161, 170, 174, 183], "ζ = 1/4*": [23, 36, 36, 40, 42, 48, 49, 53, 59, 109, 115, 124, 135, 139, 141, 145, 146, 148, 153, 159, 160, 171, 173, 179], "ζ = 3/8*": [30, 31, 33, 36, 39, 41, 49, 53, 80, 109, 114, 116, 138, 144, 144, 145, 147, 149, 149, 154, 161, 171, 172, 177], "ζ = 1/2": [29, 29, 31, 31, 34, 38, 52, 53, 96, 99, 114, 118, 143, 143, 145, 145, 145, 147, 150, 151, 161, 170, 172, 177]}, "(0, 0, ζ)": {"ζ = 0": [0, 0, 0, 36, 36, 46, 51, 56, 56, 124, 125, 127, 127, 135, 139, 146, 146, 149, 149, 156, 162, 170, 170, 187], "ζ = 1/4*": [11, 11, 21, 37, 37, 44, 49, 53, 53, 124, 126, 127, 129, 129, 146, 146, 146, 149, 149, 157, 161, 170, 170, 186], "ζ = 1/2*": [21, 21, 37, 37, 40, 40, 47, 48, 48, 112, 129, 129, 133, 133, 146, 146, 149, 149, 149, 159, 159, 170, 170, 185], "ζ = 3/4*": [29, 29, 36, 36, 36, 42, 44, 44, 61, 97, 132, 133, 136, 136, 146, 146, 148, 148, 148, 156, 162, 171, 171, 184], "ζ = 1": [32, 32, 34, 34, 34, 41, 42, 42, 77, 82, 133, 134, 137, 137, 146, 146, 146, 148, 148, 154, 164, 171, 171, 184]}}, "density_of_states": {"bin_width_cm-1": 10, "percent_of_modes": [0, 0, 3, 14, 11, 6, 1, 1, 1, 2, 4, 5, 2, 5, 18, 13, 1, 11, 1]}, "mean_frequency_cm-1": 108, "mean_frequency_by_element_cm-1": {"Cd": 96, "Zn": 135, "Te": 110}, "debye_temperature_of_the_mean_frequency_K": 207, "widest_gap_cm-1": 0, "zero_point_energy_meV_per_atom": 20.0, "vibrational_free_energy_meV_per_atom": {"50 K": 18, "100 K": 10, "200 K": -20, "298 K": -62, "600 K": -236, "1000 K": -525}, "vibrational_entropy_J_per_K_mol_atoms": {"50 K": 9.6, "100 K": 21.0, "200 K": 36.3, "298 K": 45.8, "600 K": 63.0, "1000 K": 75.7}, "isochoric_heat_capacity_J_per_K_mol_atoms": {"50 K": 12.6, "100 K": 19.9, "200 K": 23.5, "298 K": 24.3, "600 K": 24.8, "1000 K": 24.9}, "isochoric_specific_heat_at_298_K_J_per_g_K": 0.213, "mean_on_site_force_constant_N_per_m": {"Cd": 78, "Zn": 81, "Te": 110}, "rms_displacement_along_one_axis_at_298_K_Å": {"Cd": 0.149, "Zn": 0.139, "Te": 0.125}, "rms_displacement_along_one_axis_at_0_K_Å": {"Cd": 0.048, "Zn": 0.052, "Te": 0.042}, "rms_displacement_by_axis_at_298_K_Å": {"Cd": {"c": 0.149, "perpendicular to c": 0.149}, "Zn": {"c": 0.137, "perpendicular to c": 0.14}, "Te": {"c": 0.124, "perpendicular to c": 0.125}}}, "structure": {"cell": {"a": 6.409, "c": 12.79}, "sites": [["Cd", "2a", 0, 0, 0], ["Cd", "4d", 0, 0.5, 0.25], ["Zn", "2b", 0, 0, 0.5], ["Te", "8i", 0.2377, 0.2377, 0.3803]], "relaxed_in": "r²SCAN+rVV10", "starting_structure": "a calculated one from the Alexandria database"}, "ground_state": {"method": "r²SCAN+rVV10", "program": "dft", "energy_above_hull_meV_per_atom": 4, "magnetic_order": "none"}, "notes_on_the_results": {"notes": ["The zone's boundary is listed only where a wave doubles the cell. The softest mode there has 54% of its kinetic energy on Cd and 46% on Te, and moves the atoms mostly perpendicular to c. Cd moves furthest.", "The spectrum has no gap wider than 6 cm⁻¹."]}, "run_times": {"this_property": ["r²SCAN+rVV10 single point (8 atoms, 128 k-points): 23 s on 4 vCPUs (AMD EPYC).", "r²SCAN+rVV10 single point, 34 runs: from 8 s (8 atoms, 128 k-points) to 29 s (16 atoms, 64 k-points) on 16 vCPUs (AMD EPYC), summing to 12 min.", "r²SCAN DFPT permittivity and Born charges with their ground state (8 atoms, 5×5×5 k-mesh, 7×7×7 k-mesh for the density and further k-points of its own for the field's response): 1.8 min on 4 vCPUs (AMD EPYC).", "phonopy, phonon spectrum and thermal properties from given force constants (8 atoms): 3 s on 4 vCPUs (AMD EPYC).", "phonopy, phonon density of states from given force constants (8 atoms): 2 s on 4 vCPUs (AMD EPYC).", "phonopy, phonon dispersion from given force constants (8 atoms): 2 s on 4 vCPUs (AMD EPYC).", "Together these used 3.3 vCPU-hours."]}}